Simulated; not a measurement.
{"formula": "Zr2TiS6", "space_group": "C2/m", "property": "lattice thermal conductivity", "of": {"temperature_K": 600}, "method": {"name": "the phonons' Boltzmann equation with three-phonon, four-phonon and isotope scattering, and wave-like tunnelling between branches, on forces from r²SCAN+rVV10", "program": "The DFT code, phono3py 4.13 and FourPhonon 1.3, with our own scripts for the force constants", "known_error": "In our tests near 300 K, some in PBEsol, crystals that were too anharmonic for this method or had imaginary modes came out at 0.3 to 4 times the measured value."}, "notes": ["Zr and Ti are ordered here on sites with like surroundings, over which a real sample may mix them at random. The conductivity is the ordered model's. Scattering by disorder is left out, so the disordered alloy's may be several times lower, above all where it mixes unlike masses.", "An element's sites are numbered in the order in which the structure lists them.", "Wavevectors q are in the reciprocal axes of the conventional cell."], "caution": "Some of these results are doubtful; see the notes after them.", "structure": {"cell": {"a": 13.212, "b": 3.594, "c": 8.53, "beta": 105.11}, "sites": [["Zr", "4i", 0.3338, 0, 0.6734], ["Ti", "2a", 0, 0, 0], ["S", "4i", 0.0252, 0, 0.2927], ["S", "4i", 0.3074, 0, 0.3625], ["S", "4i", 0.3699, 0, 0.9804]], "relaxed_in": "r²SCAN+rVV10", "starting_structure": "a calculated one from the Alexandria database"}, "values": {"conductivity_W_per_m_K": null}, "ground_state": {"method": "r²SCAN+rVV10", "program": "dft", "energy_above_hull_meV_per_atom": 19, "magnetic_order": "none"}, "notes_on_the_results": {"notes": ["The conductivity isn't settled, since at 600 K the calculated widths of its phonons are on average 16.3% of their frequencies, counting none as over 100%, and we trust this perturbation theory only up to 8%. The fitted force constants give no imaginary phonon.", "The solution itself came to 2.12 W/(m K), as a mean over directions. That and the figures below may be far off, and count as no values. In our tests, crystals that were too anharmonic mostly came out at 0.4 to 0.9 times their measured conductivities, but CuI at 4 times. The force constants were fitted to the forces in 158 randomly displaced supercells, with Born charges found by perturbation theory with r²SCAN.", "By direction, the solution came to 1.38 W/(m K) along a, 2.61 along b and 1.93 along c, and its principal values are 1.00, 2.61 and 2.73. The lowest lies 28° from a. Across weak bonds the value is the least sure: in three layered crystals, other random supercells moved it by 11 to 24%, and the ratio of the best direction to the worst by up to 37%.", "The heat capacity is 1.85 MJ/(m³ K). In displacements as large as classical thermal motion's, the cubic forces are 25% of the harmonic ones. The strongest bonds set that figure, which says little of a loosely held atom. Over all the modes, most of which carry little heat, the phonons' widths are on average 16.3% of their frequencies. Four-phonon collisions make 22% of the scattering of those that carry the heat.", "Half of the heat is carried by phonons below 41 cm⁻¹, and nine tenths below 134, in a spectrum that reaches 371. Half is carried by free paths of over 26 nm, in modes that hold 0.63% of the heat capacity. Half is carried by phonons that are faster than 3.4 km/s, and half by those that live longer than 8.6 ps. These medians follow whichever modes still carry the heat, so more scattering can raise them. Those figures are of the mean over directions. In the worst one, half of the heat is carried by modes that hold 0.12% of the heat capacity, and the carriers' velocities have a median component that way of 2.1 km/s, and their lifetimes a median of 19 ps. In the best, those are 0.14%, 3.7 km/s and 13 ps.", "By frequency, in steps of 20 cm⁻¹ from zero, the shares of the heat are 12, 37, 21, 7, 5, 6, 3, 3 and 2%, with 4% above 180. By branch, counted from the lowest at each wavevector, the first 6 carry 26, 24, 21, 6, 4 and 7%, and the other 21 together 11%.", "These are the 8 modes with the largest shares of the heat on this mesh of 1,050 wavevectors, each with its number of equivalent wavevectors, its frequency, speed and lifetime, and their joint share: branch 3 at q = (1/5, 0, 0), ×2, 24 cm⁻¹, 6.0 km/s, 36 ps, 4.8%; branch 3 at q = (0, 0, 1/7), ×2, 33 cm⁻¹, 6.2 km/s, 20 ps, 3.3%; branch 2 at q = (1/5, 0, −1/7), ×2, 15 cm⁻¹, 3.9 km/s, 44 ps, 2.8%; branch 2 at q = (0, 1/15, 0), ×2, 24 cm⁻¹, 3.8 km/s, 29 ps, 2.0%; branch 2 at q = (1/5, 1/15, 0), ×4, 28 cm⁻¹, 3.6 km/s, 19 ps, 1.9%; branch 1 at q = (1/5, 0, 0), ×2, 13 cm⁻¹, 2.8 km/s, 64 ps, 1.9%; branch 2 at q = (1/5, 1/15, −1/7), ×4, 27 cm⁻¹, 3.5 km/s, 20 ps, 1.7%; branch 3 at q = (1/5, 0, −1/7), ×2, 22 cm⁻¹, 3.1 km/s, 44 ps, 1.7%. The modes nearest Γ also stand for the longer waves that the mesh misses, so their shares, and those of the lowest frequencies, depend on the mesh. The four-phonon rates are sampled at random, so the lifetime and share of a mode that is scattered mostly that way can be far off.", "It would be 32% higher without four-phonon scattering, the same with one isotope of each element, and the same by relaxation times. Tunnelling between modes gives 18% of it, or 0.39 W/(m K), which is left out of the shares of the heat above. Our own correction for the longest sound waves, which phono3py's mesh samples poorly, gives 11% of the conductivity. In grains of 100 nm, whose walls scatter every phonon, it is 1.63 W/(m K), or 77% as much. That includes 0.39 W/(m K) of tunnelling, which was calculated again with the walls' scattering added to the modes' widths. Of the heat in those grains, tunnelling aside, half is carried below 49 cm⁻¹ and nine tenths below 151, and the lowest three branches carry 62%. With tunnelling, the conductivity within such a grain is 0.98 W/(m K) along a, 2.23 along b and 1.37 along c. Tunnelling isn't calculated again for the mean values without four-phonon scattering and with one isotope of each element, but is held at 0.39 W/(m K).", "By the fitted force constants, the lowest optical mode at Γ is 58 cm⁻¹, moving the atoms mostly along b, with 86% of its kinetic energy on Ti; and the lowest mode of the waves that double the cell, at q = (1, 0, 1/2), is 30 cm⁻¹, with 46% of its kinetic energy on Zr, 42% on S (14% on S3 and 14% on S1) and 12% on Ti. Under 40 cm⁻¹ the fit can be off by tens of cm⁻¹, and can hide a weak instability. A mode can be low because its atoms are heavy, so these shares needn't show which atom is held most loosely.", "At 600 K its phonons are strongly damped. Heat then also shifts their frequencies, which is left out, and can change the value by a third or more.", "A separate calculation of its harmonic spectrum, by frozen waves, found no imaginary mode at its own wavevectors.", "The remaining notes are on the crystal's structure and ground state.", "At its size, the gap in r²SCAN+rVV10 is typically 20 to 40% too narrow, by our tests, and can be under half the real one."]}, "run_times": {"this_property": ["Drawing of randomly displaced supercells: 1 s on 4 vCPUs (AMD EPYC).", "r²SCAN+rVV10 single point, 132 runs: from 5 s (36 atoms, 10 k-points) to 20 s (45 atoms, 24 k-points) on 16 vCPUs, summing to 20 min.", "r²SCAN+rVV10 single point, 30 runs (27 atoms): from 13 s (2×2×2 k-mesh) to 20 s (10 k-points) on 4 vCPUs (AMD EPYC), summing to 7.5 min.", "r²SCAN DFPT permittivity and Born charges with their ground state (9 atoms, 225 k-points, further k-points of its own for the field's response): 38 s on 16 vCPUs (AMD EPYC).", "phono3py and FourPhonon, phonon Boltzmann transport with three-phonon scattering and randomly sampled four-phonon processes, after a fit of force constants to given forces (9 atoms, 1,050 three-phonon q-points): 7.5 min on 16 vCPUs (AMD EPYC).", "Together these used 8.0 vCPU-hours."]}}